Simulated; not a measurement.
{"formula": "CuAl0.625In0.375Se2", "space_group": "I-42d", "property": "random alloy", "of": {"alloy": "CuAl1-xInxSe2", "x": 0.375}, "method": {"name": "r²SCAN on a special quasirandom cell of 96 atoms, at 0 K and without the entropy of mixing; the gap is HSE06's without spin–orbit coupling, self-consistent on one k-point, plus what a dense mesh adds in the end members, and with degenerate band edges averaged", "program": "The DFT code, and icet 4.0 for the arrangement", "known_error": "In our tests on 14 alloys of tetrahedral semiconductors, the gap (with spin–orbit coupling, where that was calculated) was on average 0.2 eV narrower than the measured one (mostly at low temperature); outside the nitrides the bowing was on average 0.1 eV off, and usually too small; and six alloys' interaction parameters lay on average 0.03 eV from those fitted to phase diagrams, usually above."}, "notes": ["The gap with spin–orbit coupling is HSE06's, less the 0.03 eV that the coupling takes from the end members' gaps in r²SCAN, in proportion.", "The distances are means over each shared site's 4 nearest atoms."], "values": {"band_gap_eV": 1.57, "band_gap_with_spin_orbit_eV": 1.54, "gap_type": "direct", "valence_top_at": "Γ", "conduction_bottom_at": "Γ", "bowing_at_this_x_eV": 0.59, "end_members_gaps_in_this_structure_eV": {"CuAlSe2": 2.28, "CuInSe2": 0.75}, "mixing_energy_meV_per_atom": 6.2, "interaction_parameter_eV_per_shared_site": 0.105, "formation_energy_eV_per_atom": -0.674, "density_g_per_cm3": 5.15, "volume_Å3_per_atom": 22.68, "volume_above_vegards_law_percent": -0.1, "mean_nearest_neighbour_distances_Å": {"Al–Se": 2.42, "In–Se": 2.6}}, "structure": {"cell": {"a": 5.669, "c": 11.289}, "sites": [["Cu", "4a", 0, 0, 0], [{"Al": 0.625, "In": 0.375}, "4b", 0, 0, 0.5], ["Se", "8d", 0.2404, 0.25, 0.125]], "relaxed_in": "r²SCAN", "starting_structure": "one between the relaxed CuAlSe2 and CuInSe2, both begun in the structure of CuAlSe2, which is a measured one from the Crystallography Open Database"}, "ground_state": {"method": "r²SCAN", "program": "dft", "energy_above_hull_meV_per_atom": 6}, "notes_on_the_results": {"notes": ["The structure is the supercell's average, in CuAlSe2's symmetry, and the atoms lie up to 0.21 Å from its sites. A learned potential took the relaxation's first steps, and DFT finished it.", "The formation energy is relative to fcc Cu, fcc Al, tetragonal In and trigonal Se."]}, "run_times": {"this_property": ["r²SCAN single point, 2 runs (8 atoms): 6 s (245 k-points) and 9 s (75 k-points, spin-polarised) on 4 vCPUs.", "r²SCAN relaxation (8 atoms, 75 k-points, 4 steps): 11 s on 4 vCPUs (Intel Xeon Platinum 8488C).", "r²SCAN single point with band energies, 2 runs (8 atoms, 75 k-points): 7 s (bands at 38 k-points) and 8 s (bands at 11 k-points) on 4 vCPUs.", "The learned potential PET-MAD, first guess at the structure, which DFT may not use (8 atoms): 12 s on 4 vCPUs (AMD EPYC).", "r²SCAN single point, 8 runs (8 atoms): from 12 s (75 k-points, spin-polarised) to 36 s (200 k-points, spin-polarised, light settings) on 4 vCPUs, summing to 3.1 min.", "r²SCAN relaxation, 3 runs (8 atoms): from 12 s (75 k-points, 5 steps) to 46 s (200 k-points, 4 steps) on 4 vCPUs (Intel Xeon), summing to 77 s.", "r²SCAN relaxation (96 atoms, 2×2×2 k-mesh, 4 steps): 4.0 min on 16 vCPUs (Intel Xeon).", "r²SCAN single point with band energies, 4 runs (8 atoms): from 9 s (12 k-points, bands at 2 k-points) to 33 s (245 k-points, bands at 105 k-points) on 4 vCPUs, summing to 78 s.", "r²SCAN single point with band energies, 2 runs: 34 s (8 atoms, 245 k-points, bands at 336 k-points) and 36 s (96 atoms, 1 k-point, bands at 1 k-point) on 16 vCPUs (Intel Xeon).", "The learned potential PET-MAD, relaxations of the shaken end members, with the choice of their supercell (96 atoms): 60 s on 4 vCPUs (AMD EPYC).", "HSE06 single point with band energies, 4 runs (8 atoms, bands at 2 k-points): from 17 s to 33 s (both of those: 12 k-points) on 16 vCPUs, summing to 98 s.", "icet and the learned potential PET-MAD, search for a special quasirandom structure, and its relaxation to start DFT from (96 atoms): 52 s on 4 vCPUs (AMD EPYC).", "r²SCAN+SOC single point with band energies, 2 runs (8 atoms, 12 k-points, bands at 2 k-points): 22 to 45 s each on 4 vCPUs.", "HSE06 single point with unfolded bands (96 atoms, 1 k-point, bands at 1 k-point): 36 min on 32 vCPUs (Intel Xeon).", "Together these used 22 vCPU-hours.", "Its runs, timed or not, include those on its pure end members."]}}